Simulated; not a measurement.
{"formula": "EuVO4", "space_group": "I4_1/amd", "property": "band gap", "method": {"name": "HSE06, without phonons or spin–orbit coupling", "program": "dft", "known_error": "We have no test on trivalent europium, whose empty 4f level may set the gap, and in our tests on three chalcogenides of divalent europium, whose gaps start from 4f levels, HSE06 was 1 to 1.5 eV narrower than the measured gap."}, "notes": ["HSE06 with spin–orbit coupling isn't set up here for magnets.", "Spin–orbit coupling, which is left out, splits a partly filled f shell, and may change this gap markedly.", "Coordinates of k are in the reciprocal axes of the conventional cell.", "The remaining notes are on the crystal's structure and ground state.", "r²SCAN puts Eu's filled 4f levels too high, which narrows the gap of a compound of divalent Eu or closes it, and its volume can be 5% too small. It also binds trivalent Eu too weakly, by about 0.6 eV for each Eu atom beyond its usual error, in our test against measurement.", "r²SCAN can choose the wrong magnetic order, or give one to a crystal that really has none."], "caution": "The crystal's structure or ground state is in some doubt; see the notes after the results.", "values": {"band_gap_eV": 3.43, "gap_type": "direct", "valence_top_at": "Γ", "conduction_bottom_at": "Γ", "least_direct_gap_eV": 3.43, "band_gap_with_spin_orbit_eV": null}, "structure": {"origin_choice": 2, "cell": {"a": 7.247, "c": 6.36}, "sites": [["Eu", "4a", 0, 0.75, 0.125], ["V", "4b", 0, 0.25, 0.375], ["O", "16h", 0, 0.0685, 0.2036]], "relaxed_in": "r²SCAN", "starting_structure": "a calculated one from the Materials Project"}, "ground_state": {"method": "r²SCAN", "program": "dft", "energy_above_hull_meV_per_atom": 0, "band_gap_eV": 0.5, "magnetic_order": "ferromagnetic", "kind_of_order_is_decided_in_this_method": false}, "notes_on_the_results": {"notes": ["Both edges belong to the majority spin.", "The conduction bands are as low at a point near k = (0, 0, 0.4), to within 0.01 eV.", "The remaining notes are on the crystal's structure and ground state.", "Its Eu has a moment of about 6 μB, which marks it as trivalent, or nearly so. The real trivalent ion has no moment in its ground state, since its orbital moment, which is left out here, cancels its spin. r²SCAN also puts its one empty majority-spin 4f level at or just above the Fermi level, which closes any real gap or makes it far too narrow.", "The magnetic order is undecided, since the lowest states are too close to rank with confidence.", "The gap depends on the order: in r²SCAN and on the same k-points, another state, with opposed spins and no net moment, has a gap that is 0.17 eV wider.", "A distortion to a lower symmetry strains the crystal by up to 0.5% and shifts atoms by up to 0.02 Å, which is averaged out in the structure that is given."]}, "run_times": {"this_property": ["HSE06 single point with band energies (12 atoms, 45 k-points, bands at 8 k-points, spin-polarised): 37 s on 16 vCPUs (AMD EPYC)."]}}